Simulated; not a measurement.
{"property": "binding of a point defect to a dislocation", "host": "GaP", "host_structure": "zinc-blende", "dislocation": "Lomer edge dislocation", "burgers_vector": "1/2⟨110⟩, 3.86 Å long", "line": "⟨110⟩", "glide_plane": "{001}", "core": "Ga core", "form": "5/7 ring (rings as seen along the line)", "defect": "Ge in place of Ga", "series": ["Substitutes for Ga, and its vacancy, at the Lomer edge dislocation (Ga core) in GaP, by defect", "Ge in place of Ga at the dislocations of GaP, by dislocation"], "definition": "The defect's energy in the perfect crystal less that at its best place found at the core, each over the same cell without it, so that a positive value means attraction. The defect is defined by the atoms added and removed, and may take any shape. The main value has the Fermi level at the middle of each method's own gap, and on each side the charge that HSE06 makes stable there, among those found. The cores' own bands keep their filling.", "cell": "A periodic cell of 560 atoms, 15.4 Å long along the line, has two straight dislocations of opposite sign. Each lies 19 Å from the nearest other, and the cell was strained to cancel its mean stress, except along the line. The two cores are chemically unlike, and can carry opposite charges, which shifts each one's electrostatic potential. One dislocation takes the defect.", "method": "Plane-wave PAW DFT in our DFT code, at 0 K, with no vibrations or spin–orbit coupling. Every run has a cutoff of 330 eV (the middle of its fade, and below the program's default for many elements) and Gaussian smearing of 0.01 eV. r²SCAN relaxed the structures, at its own lattice. The values in HSE06 and a dielectric-dependent r²SCAN hybrid (10.7% exact exchange, which is 1/ε∞ in r²SCAN) are single points on those. Each supercell's energy follows our DFT code's search for lower electronic states, magnetic ones included. The reference is a perfect supercell of 576 atoms with the same length along the line. Forces are under 0.02 eV/Å, at the k-point (¼, ¼, ¼). Charged cells have Kumagai and Oba's correction, with r²SCAN's static permittivity (a mean of 11.4), and the two cells are aligned by the potential at the atoms farthest from the cores. A charge counts only where our own test finds its carriers bound to the defect, and not spread through the cell or along a core. A carrier that only a hybrid's own relaxation would trap is missed.", "search": "At the core the learned potential PET-MAD made 54 relaxations, from unlike sites and from random leaps. At each charge of the main search another learned potential relaxed 32 starts. DFT relaxed 10 structures: the lowest of those and some sites picked for their strain or bonding, and at other charges its own lowest and some with a bond opened. The perfect crystal was searched likewise, with 7 in DFT.", "known_errors": "This kind of calculation missed its small check against measurements. In Si, r²SCAN binds neutral O 44% and neutral B 90% more strongly than measured, and neutral Au 53% more weakly, though measurements average over sites. A weaker check of sites, mostly against images of nitride alloys, passed with 9 of 10: in eight cases in GaN, AlN and diamond (four from one experiment) r²SCAN puts the solute on the observed side of the core, as its size alone would, and in GaN it picks the dislocation that gathers more Al, but not the one that gathers more Mg. Binding energies in other hosts, and the charge levels, are unchecked. In 15 repeats, a cell with 1.8 times the atoms changed r²SCAN's binding by 0.025 eV (3%) on average, and by up to 0.08 eV (20%) for a charged dopant in GaAs. In 5, a longer line changed it by 0.016 eV (1%) on average. In 29 random cases, two searches from different seeds, one twice as wide and neither with exchanges of atoms, gave main values within 0.05 eV in 25. For a vacancy and an interstitial in SiC they differed by 0.6 and 0.7 eV (19 and 66%). In 6 cases the energy at some charge differed by over 0.1 eV, so the other charges and the levels are less sure. On 67 bindings in 14 semiconductors, r²SCAN in VASP differed by 0.024 eV (2%) on average, and at most by 0.18 eV (43%), for Cu in InP. That leaves out five in which VASP ended in another spin state, and those in which it gave no value. In 58 tests of r²SCAN, PBEsol and RPBE on small cells, these settings gave forces within 0.5% of those at 600 eV with the default cores.", "doubts": ["A charged defect's binding here includes the electrostatic potential of a charged line, which depends on the distance to the other core, and in a real crystal on its screening.", "Some of these results are doubtful; see the notes after them."], "charge": {"at_the_core": 1, "in_the_perfect_crystal": 1}, "binding_energy_eV": {"r²SCAN": 1.16, "HSE06": 1.2, "dielectric-dependent r²SCAN hybrid": 1.21}, "agreement": "All find attraction. They span 0.05 eV, or 4% of their mean size.", "by_charge": {"+1": {"r²SCAN at the core": "3 P + 1 Ga at 2.32–2.49 Å, 0.0 μB", "r²SCAN in the perfect crystal": "4 P at 2.35 Å, 0.0 μB", "binding_eV": {"r²SCAN": 1.16, "HSE06": 1.2}}, "0": {"r²SCAN at the core": "leaves electrons in a band", "r²SCAN in the perfect crystal": "4 P at 2.42–2.43 Å, 1.0 μB"}, "−1": {"r²SCAN at the core": "leaves electrons in a band", "r²SCAN in the perfect crystal": "4 P at 2.46–2.48 Å, 0.0 μB, and metastable, as freeing carriers to a band gains 0.06 eV"}, "−3": {"r²SCAN at the core": "not calculated", "r²SCAN in the perfect crystal": "leaves electrons in a band"}}, "charge_levels": {"about": "Transitions between the charges that count, in eV above the perfect crystal's valence edge, so with no shallow, hydrogen-like ones. HSE06 has only the charges that r²SCAN makes stable, or nearly so, in or near its gap, at the core or in the crystal. The core's are given only within the window in which the clean core stays neutral, as judged by the clean array's bands and by opening a bond to trap two carriers.", "r²SCAN": {"crystal's_gap": 1.85, "in_the_perfect_crystal": {"+1/0": 1.67}, "window": [0.34, 1.14], "at_the_core": "none found", "binding_eV_with_the_Fermi_level_at_the_window's_ends": [1.16, 1.16]}, "HSE06": {"crystal's_gap": 2.23, "in_the_perfect_crystal": {"+1/0": 2.05}, "window": [0.5, 1.59], "at_the_core": "none found", "binding_eV_with_the_Fermi_level_at_the_window's_ends": [1.2, 1.2]}}, "by_place": {"about": "r²SCAN's binding at each unlike place that it relaxed, with the charge +1 there and in the perfect crystal. ", "columns": ["x from the core's middle (Å)", "y", "the clean site's volume (% over the crystal's)", "nearest atoms", "binding (eV)"], "rows": [[1.2, -1.8, 3.7, "3 P + 1 Ga at 2.32–2.49 Å", 1.16], [0.0, -4.4, -10.6, "4 P at 2.26–2.31 Å", 0.92], [0.0, 3.9, 11.0, "4 P at 2.40–2.46 Å", 0.03], [8.7, -1.3, 1.3, "4 P at 2.30–2.47 Å", 0.02], [-9.7, 7.0, 0.0, "4 P at 2.32–2.37 Å", 0.0, "between the dislocations"]]}, "structures_in_r²SCAN": {"about": "Of the main states. Atoms are given in Å from the guest, with z along the line, and at the core y normal to {001}. The crystal's nearest neighbours are 2.36 Å apart. A Löwdin charge depends on its basis, and suits only a comparison of the two places.", "clean_core": {"period_ang": 3.86, "in_7.71_ang_of_line": {"rings_of_3_4_5_or_7_atoms": {"5": 4, "7": 4}, "atoms_without_their_four_usual_neighbours": {"Ga bonded to 1 Ga and 3 P": 4}}, "shortest_and_longest_bonds_ang": {"Ga–P": [2.27, 2.62], "Ga–Ga": [2.42, 2.42]}, "least_and_greatest_bond_angle_deg": [99, 133]}, "at_the_core": {"ang_from_the_core's_middle": 2.1, "side": "the extra half-plane's (compressed)", "clean_site's_Voronoi_volume_percent_over_the_crystal's": 3.7, "clean_site's_neighbours": {"Ga": 1, "P": 3}, "electron's_potential_energy_at_the_clean_site_over_the_far_atoms'_eV": 1.03, "nearest_atoms": "3 P + 1 Ga at 2.32–2.49 Å", "ang_off_its_site": 0.04, "host_atoms_that_moved_over_0.3_bonds": 0, "Lowdin_charge_e": 0.2, "moment_added_to_the_cell_muB": 0.0, "charge_correction_eV": 0.07, "atoms": ["Ge 0.00 0.00 0.00", "P 1.56 1.72 0.00", "P 0.55 -1.21 -1.92", "P 0.55 -1.21 1.93", "Ga -2.49 -0.02 0.00", "Ga -1.21 -2.68 -1.93", "Ga -1.21 -2.68 1.93", "Ga 3.71 0.41 0.00", "P -2.95 -1.22 1.95", "P -2.95 -1.22 -1.95", "Ga 1.12 3.07 -1.94", "Ga 1.12 3.07 1.94", "Ga -0.01 0.07 -3.86", "Ga -0.01 0.07 3.87", "Ga 2.45 -2.50 -1.91", "Ga 2.45 -2.50 1.91", "P -1.20 -3.95 0.00"]}, "in_the_perfect_crystal": {"nearest_atoms": "4 P at 2.35 Å", "ang_off_its_site": 0.0, "host_atoms_that_moved_over_0.3_bonds": 0, "Lowdin_charge_e": 0.33, "moment_added_to_the_cell_muB": 0.0, "charge_correction_eV": 0.07, "atoms": ["Ge 0.00 0.00 0.00", "P 0.00 2.35 0.00", "P -2.22 -0.78 0.00", "P 1.11 -0.78 1.92", "P 1.11 -0.78 -1.92", "Ga 3.36 0.02 1.92", "Ga 3.36 0.02 -1.92", "Ga -1.13 3.14 1.95", "Ga -1.13 3.14 -1.95", "Ga 1.11 -3.18 1.92", "Ga 1.11 -3.18 -1.92", "Ga 2.26 3.15 0.00", "Ga -3.34 0.02 1.95", "Ga -3.34 0.02 -1.95", "Ga -2.21 -3.18 0.00", "Ga -0.02 0.02 -3.87", "Ga -0.02 0.02 3.87"]}}, "notes_on_the_results": {"doubts": ["So whatever happens over about 5 Å from a core may owe more to the cell than to a lone dislocation."]}, "run_times": ["r²SCAN relaxation of the host alone in the dipole's cell, with a search for lower electronic states, in our DFT code (560 atoms): 37 s on one H200.", "a search of a defect's sites and shapes, with the learned potential PET-MAD, 2 runs (560 to 576 atoms): 136 to 153 s each on 16 vCPUs (Intel Xeon).", "r²SCAN relaxation of the defect in the dipole's cell, with a search for lower electronic states, in our DFT code, 10 runs (560 atoms): 40 to 69 s each on one H100.", "relaxations with a learned potential, and not DFT, 7 runs (560 to 576 atoms): 3 to 7 s each on one shared H100.", "HSE06 single point of the defect in the dipole's cell, with a search for lower electronic states, in our DFT code (560 atoms): 82 s on one H100.", "HSE06 single point of the host alone in the dipole's cell, with a search for lower electronic states, in our DFT code (560 atoms): 84 s on one H200.", "r²SCAN relaxation of carriers that the clean core traps, in the dipole's cell, with a search for lower electronic states, in our DFT code (560 atoms): 41 s on one H200.", "HSE06 single point of carriers that the clean core traps, in the dipole's cell, with a search for lower electronic states, in our DFT code (560 atoms): 81 s on one H100.", "r²SCAN relaxation of carriers that the clean core traps, in the dipole's cell, with a search for lower electronic states, in our DFT code (560 atoms): 63 s on one H100.", "dielectric-dependent r²SCAN hybrid single point of the defect in the dipole's cell, with a search for lower electronic states, in our DFT code (560 atoms): 110 s on one H100.", "dielectric-dependent r²SCAN hybrid single point of the host alone in the dipole's cell, with a search for lower electronic states, in our DFT code (560 atoms): 104 s on one H200.", "r²SCAN relaxation of the host alone in the perfect supercell, with a search for lower electronic states, in our DFT code (576 atoms): 35 s on one H200.", "r²SCAN relaxation of the defect in the perfect supercell, with a search for lower electronic states, in our DFT code, 7 runs (576 atoms): 42 to 126 s each on one H100.", "HSE06 single point of the defect in the perfect supercell, with a search for lower electronic states, in our DFT code, 3 runs (576 atoms): 91 to 110 s each on one H100.", "HSE06 single point of the host alone in the perfect supercell, with a search for lower electronic states, in our DFT code (576 atoms): 79 s on one H200.", "dielectric-dependent r²SCAN hybrid single point of the defect in the perfect supercell, with a search for lower electronic states, in our DFT code (576 atoms): 122 s on one H100.", "dielectric-dependent r²SCAN hybrid single point of the host alone in the perfect supercell, with a search for lower electronic states, in our DFT code (576 atoms): 112 s on one H200."]}